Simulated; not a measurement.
{"formula": "Ca2Ru3O8", "space_group": "C2/m", "property": "lattice thermal conductivity", "of": {"temperature_K": 600}, "method": {"name": "the phonons' Boltzmann equation with three-phonon, four-phonon and isotope scattering but none by spins, and wave-like tunnelling between branches, on forces from r²SCAN", "program": "The DFT code, phono3py 4.13 and FourPhonon 1.3, with our own scripts for the force constants", "known_error": "Our test against measurement left out runs that failed such a check."}, "notes": ["The crystal is taken as perfectly ordered, and any mixing of its elements on one kind of site, as in a solid solution, would usually lower the conductivity, and greatly if their masses differ widely.", "An element's sites are numbered in the order in which the structure lists them.", "Wavevectors q are in the reciprocal axes of the conventional cell.", "The remaining notes are on the crystal's structure and ground state.", "r²SCAN can choose the wrong magnetic order, or give one to a crystal that really has none."], "caution": "Some of these results are doubtful; see the notes after them.", "values": {"conductivity_W_per_m_K": null}, "structure": {"cell": {"a": 11.111, "b": 6.291, "c": 5.067, "beta": 110.21}, "sites": [["Ca", "4i", 0.2776, 0, 0.8402], ["Ru", "2a", 0, 0, 0], ["Ru", "4h", 0, 0.258, 0.5], ["O", "4i", 0.0982, 0, 0.4168], ["O", "4i", 0.4013, 0, 0.5588], ["O", "8j", 0.1086, 0.2183, 0.9]], "relaxed_in": "r²SCAN", "starting_structure": "a calculated one from the Alexandria database"}, "ground_state": {"method": "r²SCAN", "program": "dft", "energy_above_hull_meV_per_atom": 35, "magnetic_order": "antiferromagnetic"}, "notes_on_the_results": {"notes": ["The conductivity isn't settled, since the fitted force constants miss the cubic forces by 30.1%, where the limit is 25%. That is a failure of the fit, which in a magnet or a metal can come of the electrons changing their state as the atoms move.", "The solution itself came to 3.70 W/(m K), as a mean over directions. That and the figures below may be far off, and count as no values. The force constants were fitted to the forces in 54 randomly displaced supercells, with Born charges found by perturbation theory with PBEsol+U, on the crystal as relaxed in that, with a U of 3.5 eV on Ru.", "By direction, the solution came to 2.82 W/(m K) along a, 4.88 along b and 3.46 along c, and its principal values are 2.76, 3.46 and 4.88. The lowest lies 3° from the normal to b and c.", "The forces are those of the antiferromagnetic state that was calculated, at 0 K. Its spins then have less symmetry than the crystal, so the fit averages the force constants over their domains, and misses the harmonic forces by 2.6%. Heat that the spins carry is left out, and so is their scattering of phonons. That scattering would lower the lattice's part, above all where the spins are disordered. In our test at 300 K, MnF₂, MnO and MnTe, and NiO and Fe₂O₃ with a U, came out at 0.7 to 1.4 times their measured conductivities, but Cr₂O₃ at 3.4 times.", "The heat capacity is 3.02 MJ/(m³ K). In displacements as large as classical thermal motion's, the cubic forces are 26% of the harmonic ones. The strongest bonds set that figure, which says little of a loosely held atom. Over all the modes, most of which carry little heat, the phonons' widths are on average 3.2% of their frequencies. Four-phonon collisions make 8% of the scattering of those that carry the heat.", "Half of the heat is carried by phonons below 70 cm⁻¹, and nine tenths below 211, in a spectrum that reaches 660. Half is carried by free paths of over 13 nm, in modes that hold 1.1% of the heat capacity. Half is carried by phonons that are faster than 3.0 km/s, and half by those that live longer than 3.7 ps. These medians follow whichever modes still carry the heat, so more scattering can raise them.", "By frequency, in steps of 50 cm⁻¹ from zero, the shares of the heat are 29, 39, 14, 8, 4, 1 and 1%, with 4% above 350. By branch, counted from the lowest at each wavevector, the first 6 carry 21, 28, 27, 3, 3 and 2%, and the other 33 together 17%.", "These are the 8 modes with the largest shares of the heat on this mesh of 630 wavevectors, each with its number of equivalent wavevectors, its frequency, speed and lifetime, and their joint share: branch 3 at q = (1/5, 0, 0), ×2, 38 cm⁻¹, 5.8 km/s, 32 ps, 4.0%; branch 3 at q = (0, 1/7, 0), ×2, 55 cm⁻¹, 7.0 km/s, 12 ps, 2.8%; branch 3 at q = (1/5, 1/7, 0), ×4, 62 cm⁻¹, 6.4 km/s, 7.0 ps, 2.2%; branch 2 at q = (1/5, 1/7, 0), ×4, 35 cm⁻¹, 3.6 km/s, 21 ps, 2.1%; branch 3 at q = (0, 1/7, 1/9), ×4, 70 cm⁻¹, 6.4 km/s, 5.3 ps, 1.7%; branch 2 at q = (0, 1/7, 0), ×2, 25 cm⁻¹, 3.3 km/s, 29 ps, 1.5%; branch 3 at q = (1/5, 1/7, −1/9), ×4, 67 cm⁻¹, 5.9 km/s, 5.8 ps, 1.5%; branch 3 at q = (0, 0, 1/9), ×2, 46 cm⁻¹, 5.8 km/s, 8.6 ps, 1.3%. The modes nearest Γ also stand for the longer waves that the mesh misses, so their shares, and those of the lowest frequencies, depend on the mesh.", "It would be 9% higher without four-phonon scattering, 1% higher with one isotope of each element, and the same by relaxation times, which treat every collision as resisting the flow. Tunnelling between modes gives 12% of it, or 0.45 W/(m K), which is left out of the shares of the heat above. Our own correction for the longest sound waves, which phono3py's mesh samples poorly, gives 11% of the conductivity. In grains of 100 nm, whose walls scatter every phonon, it is 3.03 W/(m K), or 82% as much. Of the heat in those grains, tunnelling aside, half is carried below 83 cm⁻¹ and nine tenths below 234, and the lowest three branches carry 70%. With the bulk crystal's tunnelling, the conductivity within such a grain is 2.19 W/(m K) along a, 4.11 along b and 2.89 along c. Tunnelling isn't calculated again for the mean values without four-phonon scattering, with one isotope of each element and in grains, but is held at 0.45 W/(m K).", "By the fitted force constants, the lowest optical mode at Γ is 134 cm⁻¹, with 74% of its kinetic energy on Ru (74% on Ru2), 14% on O (14% on O3) and 11% on Ca; and the lowest mode of the waves that double the cell, at the zone-boundary point q = (1, 0, 0), is 61 cm⁻¹, moving the atoms mostly along b, with 73% of its kinetic energy on Ru (59% on Ru2 and 14% on Ru1) and 25% on O.", "A separate calculation of its harmonic spectrum, by frozen waves, found no imaginary mode at its own wavevectors.", "The remaining notes are on the crystal's structure and ground state.", "Without a U, the gap in r²SCAN of a compound with moments on an open d shell can be several times too narrow.", "The ground state leaves out spin–orbit coupling, which is strong on Ru, and can change or remove the moments, and with them the order and any gap."]}, "run_times": {"this_property": ["Drawing of randomly displaced supercells: 2 s on 4 vCPUs (Intel Xeon).", "r²SCAN single point, 56 runs (spin-polarised): from 1.8 min (78 atoms, 3×3×3 k-mesh) to 12 min (104 atoms, 24 k-points) on 16 vCPUs (AMD EPYC), summing to 4.9 h.", "r²SCAN single point, 2 runs (130 atoms, 48 k-points, spin-polarised): 8.2 to 15 min each on 32 vCPUs (AMD EPYC).", "PBEsol+U single point, 3 runs (26 atoms, spin-polarised): from 9 s (30 k-points) to 43 s (140 k-points) on 16 vCPUs (AMD EPYC), summing to 63 s.", "PBEsol+U search for the lowest filling of the orbitals (26 atoms, 12 k-points, spin-polarised, light settings): 2.7 min on 4 vCPUs (AMD EPYC).", "PBEsol+U relaxation (26 atoms, 30 k-points, spin-polarised, 6 steps): 19 s on 16 vCPUs (AMD EPYC).", "PBEsol+U single point with band energies, 3 runs (26 atoms, 140 k-points, spin-polarised): from 38 s (bands at 15 k-points) to 50 s (bands at 135 k-points) on 16 vCPUs (AMD EPYC), summing to 2.1 min.", "PBEsol+U DFPT permittivity and Born charges with their ground state (26 atoms, 80 k-points, 320-point k-mesh for the field's response in a reduced basis, spin-polarised): 14 min on 32 vCPUs (AMD EPYC).", "phono3py and FourPhonon, phonon Boltzmann transport with three-phonon scattering and randomly sampled four-phonon processes, after a fit of force constants to given forces (13 atoms, 630 three-phonon q-points): 6.4 min on 16 vCPUs (Intel Xeon).", "Together these used 102 vCPU-hours."]}}